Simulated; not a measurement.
{"formula": "KGaH4", "space_group": "Pnma", "property": "point defect", "of": {"defect": "Si on Ga's site"}, "method": {"name": "HSE06 supercell at one k-point, with the atoms held where r²SCAN left them after a search in PBEsol, and corrected for its size", "program": "VASP 6.6.1, with our DFT code for the band gap and the permittivities, and pydefect 0.10.1 for the correction"}, "notes": ["Charges from +1 to −1 were calculated, in a supercell of 96 atoms whose images lie 11.5 Å apart. There, at one mean-value k-point, away from Γ, VASP relaxed ten defect structures with PBEsol, and then, with r²SCAN, the best at each charge that the defect held. A relaxation stops, often at its first step in the second functional, once it is predicted to gain under 4 meV more in the first or 8 meV in the second, and that gain is counted. One that runs out of steps may have up to 50 meV left. The size correction (after Kumagai and Oba) uses a static permittivity of 6.0 to 8.2 by axis.", "Only the nearest neighbours are listed, so longer bonds may be left out.", "The remaining notes are on the crystal's structure and ground state.", "The gap in r²SCAN is typically 20 to 30% too narrow, by our tests."], "caution": "Some of these results are doubtful; see the notes after them.", "values": {"host_band_gap_eV": 6.24, "stable_charges": [1, -1], "transition_levels": [{"charges": "+1/-1", "above_valence_band_eV": 4.61, "below_conduction_band_eV": 1.63}]}, "structure": {"cell": {"a": 8.944, "b": 5.511, "c": 7.213}, "sites": [["K", "4c", 0.1793, 0.25, 0.1651], ["Ga", "4c", 0.0668, 0.25, 0.6905], ["H", "4c", 0.1998, 0.25, 0.546], ["H", "4c", 0.4078, 0.25, 0.904], ["H", "8d", 0.0835, 0.0175, 0.8198]], "relaxed_in": "r²SCAN", "starting_structure": "a measured one, of the deuterated compound, from the Crystallography Open Database"}, "ground_state": {"method": "r²SCAN", "program": "our DFT code", "energy_above_hull_meV_per_atom": 0, "magnetic_order": "none"}, "notes_on_the_results": {"notes": ["VASP then ran HSE06 on three of the defect's structures and on the perfect cell, with the atoms held. Those are the states that were stable in r²SCAN or might become so, and the hybrid hasn't tested any other charge. The valence-band top is the perfect cell's highest level, moved by r²SCAN's step from its k-point to the true top, and the gap of 6.2 eV is HSE06's by our DFT code.", "As the Fermi level rises through the gap, the defect's charge goes from +1 to −1. (+1/−1) lies 4.61 eV above the valence-band top and 1.63 eV below the conduction-band bottom. It takes more than one electron at once (negative U), and there the charge 0 lies 0.19 eV higher.", "Counting from the valence-band top, the study from r²SCAN's energies, in the same gap, has (+1/−1) at 4.54 eV.", "At a charge of +1, it has 4 H at 1.48 Å, where Ga had 4 H at 1.59 Å. At a charge of −1, it has 3 H at 1.53 Å, where Ga had 4 H at 1.59 Å (of which 1 H is now 4.05 Å away), and lies 0.5 Å off the site, and 3 H atoms have moved 1.7 to 2.1 Å off their sites.", "HSE06 often makes so wide a gap too narrow, by a few tenths of an eV or, in the widest, by over 2 eV, so levels may lie further from one edge or both than is given, and one just inside the true gap may be missed.", "The remaining notes are on the crystal's structure and ground state.", "An estimate puts this formula's other structure higher. It rests on a stored DFT result in ABINIT's r²SCAN, shifted by a fit to the scale of our DFT code's r²SCAN. Only the shift depends on a structure that a learned potential relaxed."], "on_the_method": {"known_error": "Twenty donors' levels were 0.13 eV from measured ones on average, but the eight deeper than 0.1 eV were 0.3 off and the worst 1.2."}}, "run_times": {"this_property": ["Our DFT code, r²SCAN single point (24 atoms, 36 k-points): 10 s on 4 vCPUs (AMD EPYC).", "Our DFT code, HSE06 single point with band energies (24 atoms, 16 k-points, bands at 5 k-points): 77 s on 16 vCPUs (AMD EPYC).", "Our DFT code, r²SCAN single point with band energies (24 atoms, 64 k-points, bands at 4 k-points): 13 s on 4 vCPUs (AMD EPYC).", "Our DFT code, r²SCAN DFPT Γ-point phonons, permittivity and Born charges with their ground state (24 atoms, 36 k-points, further k-points of its own for the field's response): 31 s on 16 vCPUs (AMD EPYC).", "pydefect, finite-size charge corrections, 11 runs: 2 to 3 s each on 4 vCPUs, summing to 23 s.", "Its runs, timed or not, include those on the perfect crystal, and the semilocal search for the defect's structures."]}}